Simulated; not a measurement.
{"formula": "YCo2Si", "space_group": "Cmcm", "property": "surface energy and work function", "of": {"face": "(0 1 0)", "terminations": ["Si, with 2 Co at 1.19 Å beneath it as cut", "Y, with Co at 1.12 Å beneath it as cut"]}, "method": {"name": "r²SCAN on a slab", "program": "dft", "known_error": "In our r²SCAN tests on four faces of Fe and Ni, work functions were 0.25 to 1.0 eV too low, and Fe's mean surface energy matched measurement; other magnets' are untested."}, "notes": ["The slab was started in the crystal's magnetic order, and no other was tried at the face.", "The surface stress is rough: in our test on one face of a metal, it went from 0.8 to 1.9 N/m with the mesh and the thickness.", "The moments are sizes, for each element's outermost atoms, however deep those lie. Each is within a sphere whose radius is about 0.4 of its atom's shortest bond, so a change in that bond at the face changes the value by that alone.", "The cut breaks 26.8 Y–Co (3.10 to 3.14 Å), 26.8 Y–Si (3.00 to 3.01 Å) and 6.7 Co–Si (2.38 Å) bonds per nm², for the two new faces together.", "The slab's two sides differ, so its energy and stress are their means, and any pair of numbers is in the order of the terminations.", "The slab is bare and stoichiometric. A learned potential (PET-OMat) chose its cut and starting positions, from which r²SCAN relaxed it, with its middle held. A reconstruction may have been missed, and no other thickness was tried.", "The remaining notes are on the crystal's structure and ground state.", "r²SCAN puts the magnetic metals Cr, Fe and Co too low in energy beside many of their compounds, so one that has been made can seem unstable, most of all where that element is among its competing phases.", "r²SCAN can give a metal moments that are too large, or that the real one lacks, and can choose the wrong order."], "caution": "The crystal's structure or ground state is in some doubt; see the notes after the results.", "values": {"mean_surface_energy_J_per_m2": 1.88, "work_function_eV": [4.84, 3.05], "mean_tensile_surface_stress_averaged_over_directions_N_per_m": 0.7, "outer_atoms_move_out_from_slab_middle_A": [{"Si": -0.15}, {"Y": -0.17}], "moment_within_spheres_of_topmost_atoms_μB": [{"Co": 0.07}, {"Co": 1.5}], "their_moment_within_spheres_in_the_crystal_μB": [{"Co": 0.13}, {"Co": 1.39}]}, "structure": {"cell": {"a": 3.9, "b": 16.556, "c": 3.823}, "sites": [["Y", "4c", 0, 0.1019, 0.25], ["Co", "4c", 0, 0.4657, 0.25], ["Co", "4c", 0, 0.7505, 0.25], ["Si", "4c", 0, 0.3222, 0.25]], "relaxed_in": "r²SCAN", "starting_structure": "a calculated one from the Alexandria database", "slab": {"atoms": 32, "thickness_A": 16.6, "surface_cell": {"a": 3.82, "b": 7.8, "gamma": 90.0}}}, "ground_state": {"method": "r²SCAN", "program": "dft", "energy_above_hull_meV_per_atom": 21, "magnetic_order": "antiferromagnetic"}, "notes_on_the_results": {"notes": ["Another cut of this face gives 1.92 J/m², as the mean of its two sides.", "The remaining notes are on the crystal's structure and ground state.", "Learned potentials relaxed some other structures of this formula and put them higher, and DFT didn't calculate them, so one may still be lower."]}, "run_times": {"this_property": ["The learned potential PET-OMat, first guess at the structure, which DFT may not use (16 atoms): 10 s on 4 vCPUs (Intel Xeon).", "The learned potential PET-OMat, screening and relaxations of candidate slabs, 4 runs (at most 96 atoms): from 41 s (1 face) to 3.4 min (13 faces) on 16 vCPUs (AMD EPYC), summing to 5.8 min.", "r²SCAN relaxation in a fixed cell, 4 runs (spin-polarised, cell with vacuum): from 2.0 min (32 atoms, 50 k-points, 4 steps) to 36 min (64 atoms, 30 k-points, 7 steps) on 16 vCPUs (Intel Xeon), summing to 60 min.", "r²SCAN single point, 8 runs (spin-polarised): from 55 s (16 atoms, 840 k-points) to 17 min (96 atoms, 30 k-points, cell with vacuum) on 16 vCPUs, summing to 61 min.", "Together these used 34 vCPU-hours.", "These runs were for 4 cuts of its faces together."]}}